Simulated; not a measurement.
{"formula": "AgSb4Se7", "space_group": "P-3m1", "property": "optical response and colour of a metal", "method": {"name": "r²SCAN+rVV10", "program": "dft", "known_error": "In our tests on 21 metals, its reflectance near 633 nm missed the measured one by 4 percentage points in the median, but by 19 to 28 in copper, TiN and AuAl₂, and in an earlier test by 38 in VN."}, "notes": ["The spectrum is that of independent particles, without local fields or spin–orbit coupling. The free electrons' damping isn't calculated, but taken as 0.1 eV. The transitions between bands are smeared by 0.1 eV, and their lifetimes, which would smooth peaks and dips, are left out.", "A reflectance is a flat surface's at normal incidence, and the colour is that of its mirror reflection in daylight. They and ε are means over polarisations. The film is free-standing and has that mean ε, and the sunlight is AM1.5G. The sphere is far smaller than the wavelength, and a value for a range is a mean over photon energy.", "Local fields would change ε most for light polarised perpendicular to its layers.", "The lowest plasmon is taken as the first energy at which ε₁ rises through zero with an ε₂ under 2, or under 5 if that zero is sharp. The strongest peak of energy loss can lie far higher. Over 8 eV ε₁ often grazes zero, so the plasmon can be many eV wide, and another zero could have counted. Its energy hasn't been tested against measurement."], "values": {"unscreened_plasma_energy_of_free_electrons_eV": 1.79, "least_unscreened_plasma_energy_over_polarisations_eV": 0.78, "polarisation_of_plasmon_and_onset": "across c", "lowest_plasmon_eV": 16.91, "interband_onset_eV": null, "reflectance_percent": {"450 nm": 57, "550 nm": 55, "633 nm": 49, "650 nm": 49}, "permittivity_at_633_nm": {"ε1": 22, "ε2": 19}, "interband_ε2": {"0.5 eV": 23, "0.75 eV": 16, "1 eV": 6.4, "1.25 eV": 9.0, "1.5 eV": 11, "2 eV": 20, "3 eV": 30, "5 eV": 4.0}, "colour_CIELAB": {"L*": 78, "a*": -2, "b*": -3, "C*": 4}, "sunlight_absorbed_by_an_opaque_piece_percent": 51, "daylight_through_a_10_nm_film_percent": 15, "width_of_hyperbolic_range_eV": 0.0, "absorption_of_a_small_sphere_in_water_um2_per_um3": {"400 to 700 nm": 6.8, "700 to 1350 nm": 2.3}, "mean_interband_ε2_from_800_to_2500_nm": 12}, "structure": {"cell": {"a": 4.003, "c": 22.316}, "sites": [["Ag", "1a", 0, 0, 0], ["Sb", "2d", "1/3", "2/3", 0.148], ["Sb", "2d", "1/3", "2/3", 0.4153], ["Se", "1b", 0, 0, 0.5], ["Se", "2c", 0, 0, 0.218], ["Se", "2d", "1/3", "2/3", 0.6545], ["Se", "2d", "1/3", "2/3", 0.9313]], "relaxed_in": "r²SCAN+rVV10", "starting_structure": "a calculated one from the Alexandria database"}, "ground_state": {"method": "r²SCAN+rVV10", "program": "dft", "energy_above_hull_meV_per_atom": 8, "magnetic_order": "none"}, "notes_on_the_results": {"notes": ["The free electrons' plasma energy is 1.79 eV (2.1 across c and 0.8 along c). The plasmon is given for light polarised across c, where the crystal conducts best. That polarisation's ε₁ first rises through zero at 0.41 eV, but with an ε₂ of 33 that is too damped to count as a plasmon. The lowest zero that is sharp, or has little loss, is the plasmon at 16.91 eV. By axis, the lowest plasmons are: none under 8 eV (a zero at 0.41 eV is too damped) across c and 7.26 eV (a zero at 3.22 eV is too damped) along c.", "Up to 8 eV, the mean ε₂ of the transitions between bands has local peaks of 32 at 2.9 eV and 4.1 at 6.2 eV. For light polarised across c, the ε₂ of the transitions between bands is already over 1 at 0.3 eV, the lowest energy that is looked at, so no onset is given. A clear window, in which it stays under 1 just above the plasmon, is looked for only where the plasmon lies under 5 eV.", "At 633 nm, depending on the polarisation, it reflects 52% across c and 42% along c, a contrast of 10 points.", "Between 0.5 and 5 eV, a small sphere of it in water absorbs with its most prominent peak at 0.83 eV, where its cross-section for each volume is 4.8 μm² per μm³ and ε is 3.6 + 11i for the polarisation that absorbs most. By 5 eV that cross-section has risen further, to 100. The sphere's plasmon needs ε₁ near −3.5 and a small ε₂.", "From 7.26 eV to 7.54 eV, ε₁ is negative for one polarisation and positive for another, and that is the widest of several such stretches. But to count as hyperbolic it has to be larger in size than ε₂ in both, and no such range is 0.05 eV wide. Within that stretch it comes nearest at 7.40 eV, where ε is −0.41 + 2.1i across c and 0.34 + 1.8i along c."]}, "run_times": {"this_property": ["r²SCAN+rVV10 single point with independent-particle optics (12 atoms, 242 k-points, 182 bands, k·p interpolation between the k-points): 41 s on 16 vCPUs (AMD EPYC)."]}}